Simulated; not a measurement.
{"material": "LaZn₅ on Ge(111)", "family": "metallic compounds on silicon and germanium", "design": {"semiconductor": "Ge", "face": "(111)", "contact": "LaZn5"}, "name": "LaZn₅ on Ge(111)", "semiconductor": "Ge", "semiconductor_face": "(111)", "contact": "LaZn5", "contact_structure": "relaxed from COD 2233312", "contact_space_group": "P6/mmm", "spin": "none, so any magnetic order is left out", "terminating_element": null, "segregated_element": null, "method": "Periodic cells of alternating semiconductor and contact, each with two interfaces and its own orientation of the contact, which takes the strain. The learned potential PET-MAD chose each cell's endings and arrangement. Our DFT code then relaxed all but the semiconductor's middle in r²SCAN (PAW, 480 eV). A barrier joins r²SCAN's Fermi level to the bulk's HSE06 band edges through the electrostatic potential in that middle, with spin–orbit coupling in the valence edge. It and the interface energy are means of the cell's two interfaces. The interface energy is against the bulk semiconductor and the strained contact, whose strain energy is the learned potential's, at the chemical potentials given, which are in the middle of any range that is left free, and against the pure element for any added atoms. That with no reservoir has each cell at the potentials that favour it least, of those that the two crystals allow. A relaxation has settled once its forces are under 0.12 eV/Å and the next step promises under 0.03 eV, or once they are under 0.35 eV/Å and two steps have gained under 0.03 eV.", "check_against_measurements": {"summary": "This method failed its comparison with measurements on such contacts. Against published barriers of 12 compound contacts on Si and Ge, half of them sputtered nitrides and most with one reading, it was 0.30 eV off (root mean square). The difference between two contacts was 0.36 eV off, which is worse than the 0.26 eV of predicting none, and had the right sign in only 7 of 18 pairs that differ by 0.2 eV or more. Three of the nitrides, including the worst miss, had an amorphous layer at the interface, which the calculation lacks, but it fails without them too. SiGe and interface energies are unchecked. So these values are this method's, and aren't known to be a real contact's.", "properties": {}}, "known_limit": "In the comparison with measurements, six of the seven contacts on Ge whose electron barriers were calculated under 0.35 eV measure 0.49 to 0.60 eV. So a low calculated electron barrier on Ge, or a high one for holes, is probably not a real contact's.", "notes": ["every interface is clean and at 0 K; the search lets the outer 3 to 4 Å of each crystal mix, which for a reactive metal can take up most or all of the contact, as that may be only 11 Å thick", "the search is short and can miss the lowest arrangement, and the barriers have no image lowering or band bending", "the k-mesh is shifted to leave out the zone's centre, so states at a band's very edge aren't sampled; a negative barrier means that the Fermi level lies in the band, and its size is rough", "VASP supplied the band edges' small steps from the k-mesh to the true extrema, and the spin–orbit shift"], "caution": "Some of these results are doubtful; see the notes after them.", "electron_barrier_eV": 0.43, "hole_barrier_eV": 0.22, "hse06_band_gap_eV": 0.65, "interface_energy_J_per_m2": 0.36, "interface_energy_with_no_reservoir_J_per_m2": 0.73, "values_are": "means over the cells", "cells_without_a_result": 0, "barrier_standard_error_eV": 0.07, "barrier_standard_error_is": "from the 0.14 eV by which such a contact's cells usually scatter", "chemical_potentials_against_the_elements_eV": {"Ge": 0.0, "La": -1.05, "Zn": -0.21}, "cells": [{"contact_face": "(10-10)", "contact_strains_percent": [2.5, -4.5], "area_angstrom2": 111.6, "formula": "Ge125La21Zn80", "electron_barrier_eV": 0.46, "hole_barrier_eV": 0.2, "interface_energy_J_per_m2": 0.29, "k_mesh": [4, 2, 1], "largest_force_eV_per_angstrom": 0.113, "relaxation_settled": true, "thickest_mixed_layer_angstrom": 2.5, "contact_atoms": 101, "contact_atoms_over_3.6_angstrom_from_the_semiconductors": 68, "structure_from_the_learned_potential": {"lattice_angstrom": [[0.0, 6.951, 0.0], [-16.053, 0.0, 0.0], [3.362, -2.3, 42.178]], "species": ["Zn", "Zn", "Zn", "Zn", "Zn", "Zn", "Zn", "Zn", "Zn", "Zn", "Zn", "Zn", "Zn", "Zn", "Zn", "Zn", "Zn", "Zn", "Zn", "Zn", "Zn", "La", "Zn", "Zn", "Zn", "Zn", "La", "La", "La", "La", "Ge", "Ge", "Ge", "Ge", "Ge", "Ge", "Ge", "Ge", "Ge", "Ge", "Ge", "Ge", "Ge", "Ge", "Ge", "Ge", "Ge", "Ge", "Ge", "Ge", "Ge", "Ge", "Ge", "Ge", "Ge", "Ge", "Ge", "Ge", "Ge", "Ge", "Ge", "Ge", "Ge", "Ge", "Ge", "Ge", "Ge", "Ge", "Ge", "Ge", "Ge", "Ge", "Ge", "Ge", "Ge", "Ge", "Ge", "Ge", "Ge", "Ge", "Ge", "Ge", "Ge", "Ge", "Ge", "Ge", "Ge", "Ge", "Ge", "Ge", "Ge", "Ge", "Ge", "Ge", "Ge", "Ge", "Ge", "Ge", "Ge", "Ge", "Ge", "Ge", "Ge", "Ge", "Ge", "Ge", "Ge", "Ge", "Ge", "Ge", "Ge", "Ge", "Ge", "Ge", "Ge", "Ge", "Ge", "Ge", "Ge", "Ge", "Ge", "Ge", "Ge", "Ge", "Ge", "Ge", "Ge", "Ge", "Ge", "Ge", "Ge", "Ge", "Ge", "Ge", "Ge", "Ge", "Ge", "Ge", "Ge", "Ge", "Ge", "Ge", "Ge", "Ge", "Ge", "La", "Ge", "Ge", "Ge", "La", "Ge", "La", "Ge", "Ge", "Ge", "Zn", "La", "La", "Zn", "Ge", "La", "Ge", "Ge", "Zn", "Zn", "Zn", "Zn", "Zn", "Zn", "Zn", "Zn", "Zn", "Zn", "Zn", "Zn", "Zn", "Zn", "Zn", "Zn", "Zn", "Zn", "Zn", "Zn", "Zn", "Zn", "Zn", "La", "La", "La", "La", "La", "Zn", "Zn", "Zn", "Zn", "Zn", "Zn", "Zn", "Zn", "Zn", "Zn", "Zn", "Zn", "Zn", "Zn", "Zn", "Zn", "Zn", "Zn", "Zn", "Zn", "Zn", "Zn", "Zn", "Zn", "Zn", "La", "La", "La", "La", "La", "Zn", "Zn", "Zn", "Zn", "Zn"], "cartesian_positions_angstrom": [[-7.544, 2.533, -17.686], [-1.14, 1.12, -17.585], [-14.012, 3.874, -17.574], [-4.348, 5.311, -17.519], [-10.764, 6.732, -17.43], [-11.616, 4.247, -16.875], [-5.124, 2.87, -16.88], [-1.941, 5.641, -16.883], [-3.51, 0.775, -16.868], [-13.194, 6.295, -16.835], [-0.334, 3.526, -16.849], [-6.766, 4.934, -16.814], [-8.307, 0.189, -16.787], [-14.839, 1.422, -16.803], [-9.936, 2.225, -16.765], [-12.431, 1.835, -16.159], [-9.276, 4.851, -16.144], [-2.695, 3.221, -16.1], [-5.834, 0.335, -16.081], [-15.607, 5.919, -16.088], [-4.294, 1.852, -14.65], [-7.423, 2.558, -14.58], [-14.117, 0.287, -14.555], [-1.127, 4.629, -14.54], [-10.905, 3.197, -14.512], [-7.314, 6.071, -14.47], [-1.252, 1.048, -14.361], [-14.024, 3.74, -14.334], [-4.259, 5.15, -14.273], [-10.991, 0.066, -14.21], [-9.176, 4.702, -13.614], [-13.948, 6.023, -12.202], [-4.079, 2.311, -12.191], [-1.902, 5.769, -12.196], [-15.963, 2.508, -12.114], [-11.911, 2.456, -12.083], [-6.216, 5.811, -12.057], [-8.238, 2.227, -11.792], [-9.96, 5.72, -11.497], [-4.024, 6.927, -11.29], [-15.993, 0.124, -11.236], [-2.025, 3.484, -11.228], [-6.104, 3.443, -11.21], [-13.961, 3.63, -11.155], [-12.034, 0.134, -11.093], [-7.987, 6.957, -10.819], [-10.088, 3.41, -10.755], [-3.99, 6.928, -8.747], [-0.01, 0.026, -8.727], [-2.029, 3.474, -8.716], [-5.99, 3.456, -8.702], [-14.054, 3.518, -8.67], [-12.038, 0.033, -8.621], [-7.96, 6.921, -8.431], [-10.059, 3.45, -8.388], [-2.013, 1.164, -7.84], [-0.033, 4.658, -7.843], [-4.008, 4.635, -7.825], [-14.068, 1.183, -7.823], [-5.938, 1.165, -7.785], [-12.077, 4.666, -7.763], [-7.978, 4.577, -7.751], [-10.017, 1.114, -7.731], [-6.02, 1.158, -5.325], [-8.027, 4.634, -5.325], [-2.007, 1.158, -5.325], [-4.013, 4.634, -5.325], [-14.047, 1.158, -5.325], [0.0, 4.634, -5.325], [-10.033, 1.158, -5.325], [-12.04, 4.634, -5.325], [-4.013, 2.317, -4.506], [-6.02, 5.793, -4.506], [0.0, 2.317, -4.506], [-2.007, 5.793, -4.506], [-12.04, 2.317, -4.506], [-14.047, 5.793, -4.506], [-8.027, 2.317, -4.506], [-10.033, 5.793, -4.506], [-4.013, 2.317, -2.048], [-6.02, 5.793, -2.048], [0.0, 2.317, -2.048], [-2.007, 5.793, -2.048], [-12.04, 2.317, -2.048], [-14.047, 5.793, -2.048], [-8.027, 2.317, -2.048], [-10.033, 5.793, -2.048], [-2.007, 3.476, -1.229], [-4.013, 6.951, -1.229], [-14.047, 3.476, -1.229], [0.0, 6.951, -1.229], [-10.033, 3.476, -1.229], [-12.04, 6.951, -1.229], [-6.02, 3.476, -1.229], [-8.027, 6.951, -1.229], [-2.007, 3.476, 1.229], [-4.013, 6.951, 1.229], [-14.047, 3.476, 1.229], [0.0, 6.951, 1.229], [-10.033, 3.476, 1.229], [-12.04, 6.951, 1.229], [-6.02, 3.476, 1.229], [-8.027, 6.951, 1.229], [0.0, 4.634, 2.048], [-2.007, 1.158, 2.048], [-12.04, 4.634, 2.048], [-14.047, 1.158, 2.048], [-8.027, 4.634, 2.048], [-10.033, 1.158, 2.048], [-4.013, 4.634, 2.048], [-6.02, 1.158, 2.048], [0.0, 4.634, 4.506], [-2.007, 1.158, 4.506], [-12.04, 4.634, 4.506], [-14.047, 1.158, 4.506], [-8.027, 4.634, 4.506], [-10.033, 1.158, 4.506], [-4.013, 4.634, 4.506], [-6.02, 1.158, 4.506], [-14.047, 5.793, 5.325], [0.0, 2.317, 5.325], [-10.033, 5.793, 5.325], [-12.04, 2.317, 5.325], [-6.02, 5.793, 5.325], [-8.027, 2.317, 5.325], [-2.007, 5.793, 5.325], [-4.013, 2.317, 5.325], [-4.011, 2.371, 7.714], [-1.992, 5.749, 7.73], [-6.017, 5.827, 7.766], [-8.074, 2.321, 7.813], [-12.118, 2.252, 7.819], [-0.051, 2.353, 7.818], [-10.048, 5.747, 7.869], [-14.035, 5.762, 7.862], [-3.959, 0.045, 8.422], [-6.012, 3.511, 8.57], [-0.073, 0.003, 8.684], [-7.991, 0.021, 8.704], [-2.095, 3.5, 8.736], [-10.131, 3.356, 8.749], [-12.012, 6.917, 8.84], [-14.07, 3.446, 8.832], [-3.371, 0.329, 10.776], [-5.556, 3.718, 11.009], [-8.466, 4.499, 11.127], [-1.042, 6.377, 11.09], [-7.486, 0.565, 11.151], [-10.742, 2.155, 11.228], [-0.291, 2.696, 11.16], [-3.312, 2.761, 11.344], [-14.136, 6.188, 11.186], [-13.289, 2.469, 11.274], [-10.946, 6.536, 11.402], [-5.413, 6.158, 11.629], [-8.959, 6.906, 13.273], [-2.712, 5.096, 13.391], [-6.042, 2.017, 13.485], [-12.159, 0.475, 13.453], [-9.097, 2.682, 13.546], [-11.907, 4.081, 13.557], [-15.371, 4.453, 13.538], [-2.763, 1.624, 13.666], [-0.35, 0.342, 13.568], [-14.372, 1.87, 13.676], [-5.863, 5.618, 13.925], [-8.066, 4.8, 14.584], [-14.038, 6.246, 14.791], [-0.782, 2.769, 14.876], [-10.495, 1.389, 15.128], [-4.227, 0.197, 15.326], [-12.91, 1.458, 15.855], [-0.251, 5.415, 15.883], [-3.344, 2.678, 15.959], [-5.095, 4.596, 15.995], [-14.556, 3.546, 15.924], [-8.176, 1.963, 16.077], [-11.638, 6.176, 16.006], [-1.832, 0.553, 16.076], [-6.621, 6.743, 16.089], [-9.829, 3.869, 16.112], [-9.129, 6.414, 16.267], [-15.408, 1.002, 16.219], [-2.654, 5.108, 16.629], [-5.765, 2.198, 16.701], [-12.206, 3.753, 16.8], [-0.951, 2.988, 18.151], [-13.904, 5.914, 18.162], [-7.448, 4.399, 18.163], [-4.193, 0.189, 18.396], [-10.597, 1.528, 18.279], [-13.866, 2.295, 18.195], [-10.612, 5.163, 18.265], [-4.206, 3.679, 18.276], [-0.981, 6.481, 18.268], [-7.419, 0.835, 18.326], [-15.455, 0.962, 19.873], [-12.255, 3.74, 19.761], [-5.834, 2.344, 19.862], [-2.565, 5.014, 19.85], [-8.997, 6.421, 19.913], [-0.18, 5.449, 20.6], [-13.029, 1.285, 20.595], [-6.603, 6.826, 20.678], [-3.408, 2.634, 20.626], [-9.85, 4.006, 20.624], [-14.626, 3.37, 20.585], [-11.434, 6.116, 20.62], [-4.995, 4.74, 20.649], [-1.802, 0.553, 20.64], [-8.221, 1.94, 20.644], [-0.982, 3.002, 21.31], [-13.836, 5.791, 21.332], [-7.423, 4.383, 21.32], [-4.208, 0.236, 21.477], [-10.62, 1.575, 21.401], [-2.567, 5.074, 22.95], [-15.427, 0.937, 22.958], [-9.021, 6.431, 22.984], [-5.827, 2.352, 22.998], [-12.232, 3.685, 22.933], [-15.438, 4.374, 22.954], [-12.234, 0.185, 22.962], [-5.851, 5.757, 23.011], [-2.561, 1.66, 22.992], [-9.023, 3.023, 22.993]]}, "structure_relaxed_in_r2scan": {"lattice_angstrom": [[0.0, 6.951, 0.0], [-16.053, 0.0, 0.0], [3.375, -2.303, 42.29]], "species": ["Zn", "Zn", "Zn", "Zn", "Zn", "Zn", "Zn", "Zn", "Zn", "Zn", "Zn", "Zn", "Zn", "Zn", "Zn", "Zn", "Zn", "Zn", "Zn", "Zn", "Zn", "La", "Zn", "Zn", "Zn", "Zn", "La", "La", "La", "La", "Ge", "Ge", "Ge", "Ge", "Ge", "Ge", "Ge", "Ge", "Ge", "Ge", "Ge", "Ge", "Ge", "Ge", "Ge", "Ge", "Ge", "Ge", "Ge", "Ge", "Ge", "Ge", "Ge", "Ge", "Ge", "Ge", "Ge", "Ge", "Ge", "Ge", "Ge", "Ge", "Ge", "Ge", "Ge", "Ge", "Ge", "Ge", "Ge", "Ge", "Ge", "Ge", "Ge", "Ge", "Ge", "Ge", "Ge", "Ge", "Ge", "Ge", "Ge", "Ge", "Ge", "Ge", "Ge", "Ge", "Ge", "Ge", "Ge", "Ge", "Ge", "Ge", "Ge", "Ge", "Ge", "Ge", "Ge", "Ge", "Ge", "Ge", "Ge", "Ge", "Ge", "Ge", "Ge", "Ge", "Ge", "Ge", "Ge", "Ge", "Ge", "Ge", "Ge", "Ge", "Ge", "Ge", "Ge", "Ge", "Ge", "Ge", "Ge", "Ge", "Ge", "Ge", "Ge", "Ge", "Ge", "Ge", "Ge", "Ge", "Ge", "Ge", "Ge", "Ge", "Ge", "Ge", "Ge", "Ge", "Ge", "Ge", "Ge", "Ge", "Ge", "Ge", "Ge", "La", "Ge", "Ge", "Ge", "La", "Ge", "La", "Ge", "Ge", "Ge", "Zn", "La", "La", "Zn", "Ge", "La", "Ge", "Ge", "Zn", "Zn", "Zn", "Zn", "Zn", "Zn", "Zn", "Zn", "Zn", "Zn", "Zn", "Zn", "Zn", "Zn", "Zn", "Zn", "Zn", "Zn", "Zn", "Zn", "Zn", "Zn", "Zn", "La", "La", "La", "La", "La", "Zn", "Zn", "Zn", "Zn", "Zn", "Zn", "Zn", "Zn", "Zn", "Zn", "Zn", "Zn", "Zn", "Zn", "Zn", "Zn", "Zn", "Zn", "Zn", "Zn", "Zn", "Zn", "Zn", "Zn", "Zn", "La", "La", "La", "La", "La", "Zn", "Zn", "Zn", "Zn", "Zn"], "cartesian_positions_angstrom": [[-7.561, 2.531, -17.737], [-1.146, 1.105, -17.599], [-14.019, 3.876, -17.585], [-4.356, 5.316, -17.558], [-10.78, 6.751, -17.441], [-11.624, 4.262, -16.886], [-5.121, 2.875, -16.903], [-1.95, 5.625, -16.941], [-3.516, 0.778, -16.891], [-13.208, 6.291, -16.837], [-0.336, 3.509, -16.926], [-6.773, 4.937, -16.843], [-8.313, 0.197, -16.861], [-14.84, 1.419, -16.858], [-9.96, 2.219, -16.776], [-12.439, 1.853, -16.189], [-9.279, 4.867, -16.156], [-2.685, 3.194, -16.117], [-5.835, 0.325, -16.082], [-15.62, 5.896, -16.134], [-4.301, 1.858, -14.634], [-7.449, 2.536, -14.624], [-14.16, 0.274, -14.548], [-1.138, 4.62, -14.569], [-10.903, 3.214, -14.501], [-7.316, 6.053, -14.478], [-1.232, 1.028, -14.322], [-14.06, 3.722, -14.332], [-4.258, 5.162, -14.271], [-11.059, 0.058, -14.19], [-9.188, 4.735, -13.62], [-13.943, 6.026, -12.157], [-4.077, 2.304, -12.155], [-1.912, 5.763, -12.143], [-15.96, 2.5, -12.063], [-11.915, 2.479, -12.074], [-6.191, 5.802, -12.026], [-8.204, 2.281, -11.792], [-9.935, 5.726, -11.494], [-4.014, 6.926, -11.235], [-15.989, 0.115, -11.188], [-2.018, 3.473, -11.177], [-6.081, 3.448, -11.137], [-13.958, 3.629, -11.119], [-12.015, 0.132, -11.064], [-7.97, 6.988, -10.846], [-10.078, 3.414, -10.757], [-3.997, 6.927, -8.706], [-0.008, 0.021, -8.689], [-2.033, 3.476, -8.678], [-5.997, 3.463, -8.651], [-14.048, 3.524, -8.64], [-12.024, 0.037, -8.596], [-7.97, 6.929, -8.448], [-10.055, 3.463, -8.386], [-2.014, 1.158, -7.83], [-0.03, 4.65, -7.833], [-4.011, 4.632, -7.807], [-14.06, 1.182, -7.824], [-5.956, 1.158, -7.78], [-12.068, 4.664, -7.76], [-7.989, 4.594, -7.747], [-10.01, 1.123, -7.731], [-6.02, 1.158, -5.325], [-8.027, 4.634, -5.325], [-2.007, 1.158, -5.325], [-4.013, 4.634, -5.325], [-14.047, 1.158, -5.325], [0.0, 4.634, -5.325], [-10.033, 1.158, -5.325], [-12.04, 4.634, -5.325], [-4.013, 2.317, -4.506], [-6.02, 5.793, -4.506], [0.0, 2.317, -4.506], [-2.007, 5.793, -4.506], [-12.04, 2.317, -4.506], [-14.047, 5.793, -4.506], [-8.027, 2.317, -4.506], [-10.033, 5.793, -4.506], [-4.013, 2.317, -2.048], [-6.02, 5.793, -2.048], [0.0, 2.317, -2.048], [-2.007, 5.793, -2.048], [-12.04, 2.317, -2.048], [-14.047, 5.793, -2.048], [-8.027, 2.317, -2.048], [-10.033, 5.793, -2.048], [-2.007, 3.476, -1.229], [-4.013, 6.951, -1.229], [-14.047, 3.476, -1.229], [0.0, 6.951, -1.229], [-10.033, 3.476, -1.229], [-12.04, 6.951, -1.229], [-6.02, 3.476, -1.229], [-8.027, 6.951, -1.229], [-2.007, 3.476, 1.229], [-4.013, 6.951, 1.229], [-14.047, 3.476, 1.229], [0.0, 6.951, 1.229], [-10.033, 3.476, 1.229], [-12.04, 6.951, 1.229], [-6.02, 3.476, 1.229], [-8.027, 6.951, 1.229], [0.0, 4.634, 2.048], [-2.007, 1.158, 2.048], [-12.04, 4.634, 2.048], [-14.047, 1.158, 2.048], [-8.027, 4.634, 2.048], [-10.033, 1.158, 2.048], [-4.013, 4.634, 2.048], [-6.02, 1.158, 2.048], [0.0, 4.634, 4.506], [-2.007, 1.158, 4.506], [-12.04, 4.634, 4.506], [-14.047, 1.158, 4.506], [-8.027, 4.634, 4.506], [-10.033, 1.158, 4.506], [-4.013, 4.634, 4.506], [-6.02, 1.158, 4.506], [-14.047, 5.793, 5.325], [0.0, 2.317, 5.325], [-10.033, 5.793, 5.325], [-12.04, 2.317, 5.325], [-6.02, 5.793, 5.325], [-8.027, 2.317, 5.325], [-2.007, 5.793, 5.325], [-4.013, 2.317, 5.325], [-4.028, 2.337, 7.703], [-2.024, 5.738, 7.731], [-6.039, 5.813, 7.765], [-8.104, 2.316, 7.804], [-12.135, 2.258, 7.819], [-0.065, 2.339, 7.812], [-10.055, 5.73, 7.847], [-14.043, 5.752, 7.844], [-3.99, 0.019, 8.443], [-6.025, 3.482, 8.525], [-0.087, -0.024, 8.664], [-8.012, 0.007, 8.685], [-2.118, 3.472, 8.694], [-10.154, 3.366, 8.735], [-12.002, 6.907, 8.809], [-14.098, 3.437, 8.828], [-3.332, 0.402, 10.785], [-5.524, 3.727, 10.955], [-8.453, 4.42, 11.126], [-1.025, 6.363, 11.022], [-7.466, 0.567, 11.099], [-10.76, 2.145, 11.216], [-0.262, 2.663, 11.132], [-3.234, 2.89, 11.181], [-14.1, 6.147, 11.148], [-13.283, 2.342, 11.28], [-10.945, 6.504, 11.371], [-5.384, 6.161, 11.578], [-8.935, 6.925, 13.219], [-2.734, 5.058, 13.41], [-5.978, 2.042, 13.442], [-12.129, 0.46, 13.454], [-9.05, 2.724, 13.584], [-11.959, 4.021, 13.578], [-15.448, 4.498, 13.508], [-2.751, 1.566, 13.599], [-0.358, 0.332, 13.478], [-14.361, 1.83, 13.679], [-5.872, 5.643, 13.881], [-8.043, 4.857, 14.623], [-14.029, 6.223, 14.787], [-0.789, 2.718, 14.827], [-10.456, 1.367, 15.106], [-4.228, 0.171, 15.318], [-12.899, 1.463, 15.881], [-0.237, 5.417, 15.91], [-3.316, 2.682, 15.935], [-5.093, 4.578, 15.957], [-14.563, 3.54, 15.917], [-8.165, 1.984, 16.098], [-11.61, 6.18, 16.003], [-1.843, 0.557, 16.113], [-6.58, 6.744, 16.116], [-9.814, 3.877, 16.127], [-9.089, 6.45, 16.369], [-15.401, 0.994, 16.236], [-2.675, 5.116, 16.607], [-5.746, 2.19, 16.672], [-12.194, 3.769, 16.784], [-0.961, 2.987, 18.136], [-13.904, 5.911, 18.173], [-7.426, 4.409, 18.2], [-4.187, 0.19, 18.443], [-10.601, 1.542, 18.294], [-13.856, 2.301, 18.22], [-10.621, 5.165, 18.298], [-4.209, 3.684, 18.272], [-0.984, 6.471, 18.269], [-7.398, 0.846, 18.323], [-15.464, 0.971, 19.873], [-12.254, 3.741, 19.76], [-5.825, 2.338, 19.9], [-2.562, 5.008, 19.876], [-9.002, 6.428, 19.922], [-0.183, 5.46, 20.628], [-13.03, 1.284, 20.637], [-6.612, 6.822, 20.713], [-3.406, 2.637, 20.661], [-9.842, 4.004, 20.659], [-14.638, 3.381, 20.574], [-11.43, 6.121, 20.664], [-4.989, 4.746, 20.68], [-1.796, 0.552, 20.69], [-8.22, 1.947, 20.671], [-0.983, 3.006, 21.322], [-13.84, 5.787, 21.341], [-7.417, 4.382, 21.353], [-4.215, 0.248, 21.515], [-10.608, 1.567, 21.423], [-2.561, 5.086, 23.003], [-15.415, 0.935, 22.994], [-9.031, 6.411, 23.034], [-5.834, 2.359, 23.069], [-12.23, 3.675, 22.954], [-15.413, 4.356, 22.999], [-12.229, 0.191, 22.983], [-5.838, 5.741, 23.044], [-2.571, 1.687, 23.061], [-9.037, 3.035, 23.061]]}}, {"contact_face": "(0001)", "contact_strains_percent": [-2.1, -2.1], "area_angstrom2": 97.6, "formula": "Ge113La16Zn63", "electron_barrier_eV": 0.4, "hole_barrier_eV": 0.25, "interface_energy_J_per_m2": 0.45, "k_mesh": [4, 4, 1], "largest_force_eV_per_angstrom": 0.069, "relaxation_settled": true, "thickest_mixed_layer_angstrom": 0.2, "contact_atoms": 79, "contact_atoms_over_3.6_angstrom_from_the_semiconductors": 57, "structure_from_the_learned_potential": {"lattice_angstrom": [[-2.007, 10.427, 0.0], [-8.027, -6.951, 0.0], [-1.464, 0.068, 41.443]], "species": ["Zn", "Zn", "Zn", "Zn", "Zn", "Zn", "Zn", "Zn", "Zn", "Zn", "Zn", "Zn", "Zn", "Zn", "La", "Zn", "La", "Ge", "Zn", "Zn", "La", "La", "Ge", "Ge", "Ge", "Ge", "Ge", "Ge", "Ge", "Ge", "Ge", "Ge", "Ge", "Ge", "Ge", "Ge", "Ge", "Ge", "Ge", "Ge", "Ge", "Ge", "Ge", "Ge", "Ge", "Ge", "Ge", "Ge", "Ge", "Ge", "Ge", "Ge", "Ge", "Ge", "Ge", "Ge", "Ge", "Ge", "Ge", "Ge", "Ge", "Ge", "Ge", "Ge", "Ge", "Ge", "Ge", "Ge", "Ge", "Ge", "Ge", "Ge", "Ge", "Ge", "Ge", "Ge", "Ge", "Ge", "Ge", "Ge", "Ge", "Ge", "Ge", "Ge", "Ge", "Ge", "Ge", "Ge", "Ge", "Ge", "Ge", "Ge", "Ge", "Ge", "Ge", "Ge", "Ge", "Ge", "Ge", "Ge", "Ge", "Ge", "Ge", "Ge", "Ge", "Ge", "Ge", "Ge", "Ge", "Ge", "Ge", "Ge", "Ge", "Ge", "Ge", "Ge", "Ge", "Ge", "Ge", "Ge", "Ge", "Ge", "Ge", "Ge", "Ge", "Ge", "Ge", "Ge", "Ge", "Ge", "Ge", "Ge", "Ge", "Ge", "Zn", "Zn", "La", "Zn", "Zn", "La", "La", "La", "Zn", "Zn", "Zn", "Zn", "Zn", "Zn", "Zn", "Zn", "Zn", "Zn", "Zn", "Zn", "Zn", "Zn", "La", "La", "La", "La", "Zn", "Zn", "Zn", "Zn", "Zn", "Zn", "Zn", "Zn", "Zn", "Zn", "Zn", "Zn", "Zn", "Zn", "Zn", "Zn", "Zn", "Zn", "Zn", "Zn", "La", "La", "La", "La", "Zn", "Zn", "Zn", "Zn", "Zn", "Zn", "Zn", "Zn"], "cartesian_positions_angstrom": [[-7.343, 1.542, -16.595], [-3.291, 4.909, -16.554], [-5.345, 3.168, -16.564], [-1.387, 6.675, -16.511], [-2.192, -0.403, -16.447], [-8.788, -2.946, -16.452], [-6.234, -3.872, -16.458], [-8.202, -5.6, -16.43], [-4.198, -2.1, -16.434], [-4.75, 0.523, -16.408], [-5.77, 5.739, -16.405], [-9.775, 2.284, -16.302], [-1.93, 4.855, -14.409], [-7.634, -3.725, -14.364], [-3.791, 7.4, -14.343], [-4.486, 4.304, -14.379], [-7.725, 4.047, -14.314], [-5.348, 1.884, -14.246], [-5.125, -3.157, -14.228], [-4.142, -0.825, -14.182], [-7.426, -0.332, -14.18], [-2.246, 1.692, -14.108], [-5.949, 5.809, -12.247], [-2.109, -1.005, -12.074], [-8.087, 2.136, -12.053], [-1.927, 5.786, -12.057], [-7.908, -4.598, -12.01], [-5.802, -1.255, -11.892], [-4.148, 2.323, -11.832], [-10.03, 3.456, -11.183], [-3.992, 7.01, -11.182], [-1.99, 3.473, -11.139], [-6.164, 3.515, -11.136], [-7.933, -0.1, -11.029], [-5.889, -3.542, -11.017], [-3.982, 0.04, -10.899], [-8.03, -6.937, -8.684], [-4.007, 6.958, -8.683], [-2.003, 3.463, -8.659], [-6.056, 3.516, -8.66], [-8.01, -0.02, -8.584], [-5.997, -3.506, -8.578], [-3.993, 0.009, -8.49], [-4.015, 4.634, -7.823], [-2.005, 8.126, -7.817], [-8.022, -2.343, -7.788], [-6.021, 1.195, -7.787], [-1.975, 1.169, -7.771], [-8.048, 4.618, -7.771], [-4.0, -2.333, -7.774], [-8.027, -2.317, -5.325], [-2.007, 8.11, -5.325], [-6.02, 1.158, -5.325], [-8.027, 4.634, -5.325], [-2.007, 1.158, -5.325], [-4.013, 4.634, -5.325], [-4.013, -2.317, -5.325], [-6.02, -1.158, -4.506], [-8.027, 2.317, -4.506], [-4.013, 2.317, -4.506], [-6.02, 5.793, -4.506], [-8.027, -4.634, -4.506], [-2.007, 5.793, -4.506], [-2.007, -1.158, -4.506], [-6.02, -1.158, -2.048], [-8.027, 2.317, -2.048], [-4.013, 2.317, -2.048], [-6.02, 5.793, -2.048], [-8.027, -4.634, -2.048], [-2.007, 5.793, -2.048], [-2.007, -1.158, -2.048], [-4.013, 0.0, -1.229], [-6.02, 3.476, -1.229], [-2.007, 3.476, -1.229], [-4.013, 6.951, -1.229], [-6.02, -3.476, -1.229], [-8.027, 0.0, -1.229], [-2.007, 10.427, -1.229], [-4.013, 0.0, 1.229], [-6.02, 3.476, 1.229], [-2.007, 3.476, 1.229], [-4.013, 6.951, 1.229], [-6.02, -3.476, 1.229], [-8.027, 0.0, 1.229], [0.0, 0.0, 1.229], [-2.007, 1.158, 2.048], [-4.013, 4.634, 2.048], [-8.027, -2.317, 2.048], [-2.007, 8.11, 2.048], [-4.013, -2.317, 2.048], [-6.02, 1.158, 2.048], [-8.027, 4.634, 2.048], [-2.007, 1.158, 4.506], [-4.013, 4.634, 4.506], [-8.027, -2.317, 4.506], [-2.007, 8.11, 4.506], [-4.013, -2.317, 4.506], [-6.02, 1.158, 4.506], [-8.027, 4.634, 4.506], [-8.027, -4.634, 5.325], [-2.007, 5.793, 5.325], [-6.02, -1.158, 5.325], [-8.027, 2.317, 5.325], [-2.007, -1.158, 5.325], [-4.013, 2.317, 5.325], [-6.02, 5.793, 5.325], [-4.013, 2.337, 7.758], [-6.03, -1.139, 7.776], [-8.058, -4.648, 7.776], [-2.002, -1.149, 7.794], [-6.008, 5.763, 7.798], [-2.027, 5.777, 7.803], [-8.009, 2.32, 7.819], [-6.036, -3.482, 8.487], [-4.015, 0.038, 8.551], [-2.027, 3.456, 8.641], [-8.056, -0.012, 8.641], [-4.024, 6.969, 8.645], [-10.023, 3.475, 8.658], [-5.985, 3.447, 8.69], [-6.044, -3.469, 10.892], [-4.044, 0.076, 10.979], [-2.054, 3.457, 11.114], [-8.145, -0.073, 11.116], [-4.056, 7.074, 11.12], [-9.979, 3.472, 11.142], [-5.965, 3.404, 11.192], [-4.208, -2.193, 11.851], [-7.881, 4.754, 11.947], [-8.01, -2.5, 12.006], [-3.993, 4.755, 12.052], [-2.016, 1.125, 12.057], [-6.09, 0.976, 12.078], [-2.059, 8.137, 12.24], [-5.0, -0.82, 14.118], [-6.285, -3.361, 14.215], [-4.384, 2.355, 14.198], [-6.56, 4.798, 14.245], [-1.033, 3.196, 14.27], [-8.174, -0.464, 14.248], [-9.48, 3.741, 14.296], [-4.754, 7.425, 14.3], [-2.429, 0.052, 14.345], [-2.939, 5.034, 14.352], [-6.813, 3.144, 16.227], [-5.811, -1.922, 16.327], [-4.739, 4.888, 16.334], [-1.718, 1.48, 16.37], [-7.696, -3.802, 16.389], [-7.198, 5.886, 16.389], [-3.767, -0.244, 16.41], [-2.61, 6.685, 16.416], [-3.244, 9.257, 16.43], [-6.216, 0.68, 16.436], [-2.209, 4.044, 16.454], [-8.769, 1.536, 16.555], [-4.215, 2.344, 18.541], [-8.231, -1.117, 18.569], [-5.25, 7.547, 18.544], [-9.24, 4.098, 18.575], [-3.225, 5.254, 18.551], [-7.213, 1.803, 18.602], [-2.218, 0.02, 18.559], [-6.238, -3.424, 18.528], [-1.211, 2.918, 18.55], [-5.236, -0.545, 18.563], [-2.25, 8.137, 18.612], [-6.226, 4.62, 18.496], [-1.729, 1.487, 20.694], [-5.745, -1.99, 20.697], [-2.717, 6.677, 20.692], [-6.714, 3.223, 20.686], [-4.72, 4.942, 20.666], [-8.738, 1.468, 20.706], [-3.727, -0.251, 20.696], [-7.741, -3.718, 20.693], [-2.212, 4.083, 20.69], [-6.223, 0.606, 20.707], [-3.239, 9.305, 20.685], [-7.231, 5.832, 20.655], [-4.199, 2.324, 22.859], [-8.25, -1.103, 22.876], [-5.252, 7.563, 22.779], [-9.232, 4.093, 22.773], [-3.217, 5.234, 22.809], [-7.204, 1.757, 22.804], [-2.182, 0.005, 22.833], [-6.242, -3.439, 22.836], [-1.211, 2.932, 22.843], [-5.228, -0.547, 22.857], [-2.284, 8.164, 22.794], [-6.224, 4.672, 22.781]]}, "structure_relaxed_in_r2scan": {"lattice_angstrom": [[-2.007, 10.427, 0.0], [-8.027, -6.951, 0.0], [-1.477, 0.064, 41.443]], "species": ["Zn", "Zn", "Zn", "Zn", "Zn", "Zn", "Zn", "Zn", "Zn", "Zn", "Zn", "Zn", "Zn", "Zn", "La", "Zn", "La", "Ge", "Zn", "Zn", "La", "La", "Ge", "Ge", "Ge", "Ge", "Ge", "Ge", "Ge", "Ge", "Ge", "Ge", "Ge", "Ge", "Ge", "Ge", "Ge", "Ge", "Ge", "Ge", "Ge", "Ge", "Ge", "Ge", "Ge", "Ge", "Ge", "Ge", "Ge", "Ge", "Ge", "Ge", "Ge", "Ge", "Ge", "Ge", "Ge", "Ge", "Ge", "Ge", "Ge", "Ge", "Ge", "Ge", "Ge", "Ge", "Ge", "Ge", "Ge", "Ge", "Ge", "Ge", "Ge", "Ge", "Ge", "Ge", "Ge", "Ge", "Ge", "Ge", "Ge", "Ge", "Ge", "Ge", "Ge", "Ge", "Ge", "Ge", "Ge", "Ge", "Ge", "Ge", "Ge", "Ge", "Ge", "Ge", "Ge", "Ge", "Ge", "Ge", "Ge", "Ge", "Ge", "Ge", "Ge", "Ge", "Ge", "Ge", "Ge", "Ge", "Ge", "Ge", "Ge", "Ge", "Ge", "Ge", "Ge", "Ge", "Ge", "Ge", "Ge", "Ge", "Ge", "Ge", "Ge", "Ge", "Ge", "Ge", "Ge", "Ge", "Ge", "Ge", "Ge", "Ge", "Zn", "Zn", "La", "Zn", "Zn", "La", "La", "La", "Zn", "Zn", "Zn", "Zn", "Zn", "Zn", "Zn", "Zn", "Zn", "Zn", "Zn", "Zn", "Zn", "Zn", "La", "La", "La", "La", "Zn", "Zn", "Zn", "Zn", "Zn", "Zn", "Zn", "Zn", "Zn", "Zn", "Zn", "Zn", "Zn", "Zn", "Zn", "Zn", "Zn", "Zn", "Zn", "Zn", "La", "La", "La", "La", "Zn", "Zn", "Zn", "Zn", "Zn", "Zn", "Zn", "Zn"], "cartesian_positions_angstrom": [[-7.343, 1.523, -16.61], [-3.273, 4.995, -16.593], [-5.359, 3.175, -16.548], [-1.366, 6.697, -16.534], [-2.19, -0.38, -16.472], [-8.789, -2.933, -16.486], [-6.247, -3.907, -16.497], [-8.219, -5.596, -16.451], [-4.16, -2.09, -16.47], [-4.739, 0.531, -16.381], [-5.762, 5.745, -16.431], [-9.786, 2.275, -16.36], [-1.919, 4.832, -14.415], [-7.634, -3.699, -14.378], [-3.785, 7.409, -14.378], [-4.447, 4.288, -14.431], [-7.77, 4.032, -14.338], [-5.339, 1.891, -14.217], [-5.054, -3.262, -14.317], [-4.213, -0.884, -14.194], [-7.464, -0.285, -14.153], [-2.185, 1.58, -14.033], [-5.985, 5.821, -12.182], [-2.094, -1.033, -12.027], [-8.097, 2.152, -12.016], [-1.934, 5.791, -12.055], [-7.917, -4.588, -11.992], [-5.819, -1.233, -11.87], [-4.15, 2.339, -11.827], [-10.027, 3.453, -11.133], [-3.996, 6.995, -11.157], [-1.99, 3.488, -11.117], [-6.165, 3.512, -11.113], [-7.943, -0.088, -11.0], [-5.916, -3.52, -11.005], [-3.98, 0.038, -10.907], [-8.036, -6.937, -8.647], [-4.009, 6.958, -8.66], [-2.013, 3.463, -8.635], [-6.051, 3.508, -8.635], [-8.014, -0.023, -8.562], [-6.012, -3.495, -8.563], [-4.003, 0.011, -8.492], [-4.018, 4.636, -7.818], [-2.006, 8.122, -7.813], [-8.029, -2.342, -7.78], [-6.022, 1.185, -7.783], [-1.984, 1.165, -7.767], [-8.044, 4.623, -7.769], [-4.005, -2.331, -7.776], [-8.027, -2.317, -5.325], [-2.007, 8.11, -5.325], [-6.02, 1.158, -5.325], [-8.027, 4.634, -5.325], [-2.007, 1.158, -5.325], [-4.013, 4.634, -5.325], [-4.013, -2.317, -5.325], [-6.02, -1.158, -4.506], [-8.027, 2.317, -4.506], [-4.013, 2.317, -4.506], [-6.02, 5.793, -4.506], [-8.027, -4.634, -4.506], [-2.007, 5.793, -4.506], [-2.007, -1.158, -4.506], [-6.02, -1.158, -2.048], [-8.027, 2.317, -2.048], [-4.013, 2.317, -2.048], [-6.02, 5.793, -2.048], [-8.027, -4.634, -2.048], [-2.007, 5.793, -2.048], [-2.007, -1.158, -2.048], [-4.013, 0.0, -1.229], [-6.02, 3.476, -1.229], [-2.007, 3.476, -1.229], [-4.013, 6.951, -1.229], [-6.02, -3.476, -1.229], [-8.027, 0.0, -1.229], [-2.007, 10.427, -1.229], [-4.013, 0.0, 1.229], [-6.02, 3.476, 1.229], [-2.007, 3.476, 1.229], [-4.013, 6.951, 1.229], [-6.02, -3.476, 1.229], [-8.027, 0.0, 1.229], [0.0, 0.0, 1.229], [-2.007, 1.158, 2.048], [-4.013, 4.634, 2.048], [-8.027, -2.317, 2.048], [-2.007, 8.11, 2.048], [-4.013, -2.317, 2.048], [-6.02, 1.158, 2.048], [-8.027, 4.634, 2.048], [-2.007, 1.158, 4.506], [-4.013, 4.634, 4.506], [-8.027, -2.317, 4.506], [-2.007, 8.11, 4.506], [-4.013, -2.317, 4.506], [-6.02, 1.158, 4.506], [-8.027, 4.634, 4.506], [-8.027, -4.634, 5.325], [-2.007, 5.793, 5.325], [-6.02, -1.158, 5.325], [-8.027, 2.317, 5.325], [-2.007, -1.158, 5.325], [-4.013, 2.317, 5.325], [-6.02, 5.793, 5.325], [-4.004, 2.328, 7.75], [-6.026, -1.149, 7.775], [-8.052, -4.64, 7.774], [-1.997, -1.15, 7.793], [-6.014, 5.767, 7.793], [-2.026, 5.775, 7.8], [-8.012, 2.311, 7.816], [-6.03, -3.486, 8.496], [-4.008, 0.026, 8.54], [-2.021, 3.456, 8.629], [-8.047, -0.024, 8.623], [-4.026, 6.962, 8.622], [-10.015, 3.481, 8.639], [-5.981, 3.442, 8.642], [-6.038, -3.494, 10.904], [-4.032, 0.057, 10.972], [-2.053, 3.451, 11.109], [-8.123, -0.082, 11.092], [-4.057, 7.059, 11.091], [-9.981, 3.46, 11.12], [-5.961, 3.384, 11.127], [-4.2, -2.204, 11.838], [-7.865, 4.704, 11.897], [-7.999, -2.506, 11.992], [-4.002, 4.746, 12.043], [-2.006, 1.11, 12.066], [-6.077, 0.972, 12.05], [-2.045, 8.114, 12.197], [-4.976, -0.843, 14.143], [-6.306, -3.304, 14.251], [-4.432, 2.38, 14.234], [-6.645, 4.791, 14.254], [-1.052, 3.187, 14.291], [-8.171, -0.496, 14.285], [-9.47, 3.726, 14.324], [-4.724, 7.429, 14.298], [-2.443, 0.062, 14.372], [-2.89, 5.038, 14.35], [-6.79, 3.159, 16.278], [-5.808, -1.89, 16.362], [-4.742, 4.92, 16.368], [-1.706, 1.477, 16.382], [-7.696, -3.799, 16.403], [-7.175, 5.893, 16.408], [-3.767, -0.231, 16.434], [-2.619, 6.7, 16.439], [-3.234, 9.247, 16.448], [-6.243, 0.693, 16.453], [-2.243, 4.06, 16.484], [-8.767, 1.54, 16.561], [-4.24, 2.369, 18.526], [-8.212, -1.106, 18.547], [-5.236, 7.559, 18.528], [-9.25, 4.09, 18.564], [-3.192, 5.275, 18.574], [-7.219, 1.801, 18.615], [-2.222, 0.061, 18.564], [-6.226, -3.422, 18.521], [-1.222, 2.919, 18.558], [-5.225, -0.54, 18.573], [-2.229, 8.116, 18.633], [-6.245, 4.648, 18.507], [-1.725, 1.488, 20.695], [-5.732, -1.988, 20.693], [-2.723, 6.693, 20.698], [-6.72, 3.229, 20.683], [-4.732, 4.958, 20.659], [-8.734, 1.483, 20.721], [-3.724, -0.235, 20.689], [-7.732, -3.741, 20.679], [-2.22, 4.083, 20.698], [-6.232, 0.61, 20.721], [-3.223, 9.324, 20.678], [-7.233, 5.839, 20.658], [-4.172, 2.332, 22.84], [-8.248, -1.09, 22.892], [-5.28, 7.582, 22.768], [-9.225, 4.086, 22.78], [-3.237, 5.272, 22.786], [-7.176, 1.79, 22.82], [-2.184, 0.003, 22.823], [-6.256, -3.433, 22.832], [-1.192, 2.932, 22.815], [-5.239, -0.527, 22.862], [-2.295, 8.164, 22.782], [-6.224, 4.658, 22.787]]}}, {"contact_face": "(10-11)", "contact_strains_percent": [5.4, -3.3], "area_angstrom2": 69.7, "formula": "Ge78La13Zn44", "electron_barrier_eV": 0.41, "hole_barrier_eV": 0.24, "interface_energy_J_per_m2": 0.38, "k_mesh": [4, 4, 1], "largest_force_eV_per_angstrom": 0.051, "relaxation_settled": true, "thickest_mixed_layer_angstrom": 2.4, "contact_atoms": 57, "contact_atoms_over_3.6_angstrom_from_the_semiconductors": 37, "structure_from_the_learned_potential": {"lattice_angstrom": [[0.0, 6.951, 0.0], [-10.033, -3.476, 0.0], [-3.271, -3.615, 40.829]], "species": ["Zn", "Zn", "La", "Zn", "Zn", "La", "Zn", "Zn", "Zn", "Zn", "Zn", "Zn", "Zn", "La", "Zn", "Zn", "Zn", "La", "Ge", "Ge", "Ge", "Ge", "Ge", "La", "Ge", "Ge", "Ge", "Ge", "La", "Ge", "Ge", "Ge", "Ge", "Ge", "Ge", "Ge", "Ge", "Ge", "Ge", "Ge", "Ge", "Ge", "Ge", "Ge", "Ge", "Ge", "Ge", "Ge", "Ge", "Ge", "Ge", "Ge", "Ge", "Ge", "Ge", "Ge", "Ge", "Ge", "Ge", "Ge", "Ge", "Ge", "Ge", "Ge", "Ge", "Ge", "Ge", "Ge", "Ge", "Ge", "Ge", "Ge", "Ge", "Ge", "Ge", "Ge", "Ge", "Ge", "Ge", "Ge", "Ge", "Ge", "Ge", "Ge", "Ge", "Ge", "Ge", "Ge", "Ge", "La", "Ge", "Ge", "Ge", "Ge", "Ge", "Ge", "Ge", "Ge", "Ge", "La", "La", "Zn", "Zn", "Zn", "Zn", "Zn", "Zn", "Zn", "Zn", "Zn", "Zn", "La", "Zn", "La", "Zn", "Zn", "Zn", "Zn", "Zn", "Zn", "Zn", "Zn", "Zn", "Zn", "Zn", "La", "La", "Zn", "Zn", "Zn", "Zn", "Zn", "Zn", "Zn", "Zn"], "cartesian_positions_angstrom": [[-4.233, 0.87, -17.544], [-9.251, -0.976, -17.496], [-4.145, 4.205, -17.536], [-6.768, -0.01, -17.51], [-1.719, 1.682, -17.487], [-9.305, 2.562, -17.452], [-7.1, -2.348, -16.517], [-2.281, -0.559, -16.363], [-6.116, 2.052, -15.939], [-1.221, 3.731, -15.914], [-5.06, -0.53, -15.669], [-0.283, 1.237, -15.387], [-8.171, 3.35, -14.574], [-8.234, -0.013, -14.45], [-0.574, 5.756, -14.452], [-3.166, 4.825, -14.429], [-5.692, 4.115, -14.402], [-3.14, 1.529, -14.001], [-5.54, -0.31, -13.305], [-0.202, 1.912, -12.692], [-8.474, 2.239, -12.339], [-4.345, 3.65, -12.249], [-1.778, 5.673, -12.178], [-7.155, -2.213, -11.348], [-4.034, -0.921, -11.32], [-1.765, 3.396, -11.245], [-9.075, 0.17, -11.154], [-0.108, 0.069, -11.079], [-5.952, 1.313, -10.851], [-2.009, 3.439, -8.715], [-3.992, -0.072, -8.716], [-8.044, -0.017, -8.706], [-6.003, 3.507, -8.691], [-10.022, 3.473, -8.608], [-2.017, 1.141, -7.812], [-10.044, 1.124, -7.808], [-4.003, 4.598, -7.785], [-8.002, -2.322, -7.78], [-6.006, 1.163, -7.76], [-8.027, -2.317, -5.325], [-4.013, 4.634, -5.325], [-6.02, 1.158, -5.325], [0.0, 4.634, -5.325], [-2.007, 1.158, -5.325], [-6.02, -1.158, -4.506], [-2.007, 5.793, -4.506], [-4.013, 2.317, -4.506], [-8.027, 2.317, -4.506], [0.0, 2.317, -4.506], [-6.02, -1.158, -2.048], [-2.007, 5.793, -2.048], [-4.013, 2.317, -2.048], [-8.027, 2.317, -2.048], [0.0, 2.317, -2.048], [-4.013, 0.0, -1.229], [0.0, 6.951, -1.229], [-2.007, 3.476, -1.229], [-6.02, 3.476, -1.229], [-8.027, 0.0, -1.229], [-4.013, 0.0, 1.229], [0.0, 6.951, 1.229], [-2.007, 3.476, 1.229], [-6.02, 3.476, 1.229], [-8.027, 0.0, 1.229], [-2.007, 1.158, 2.048], [-8.027, -2.317, 2.048], [0.0, 4.634, 2.048], [-4.013, 4.634, 2.048], [-6.02, 1.158, 2.048], [-2.007, 1.158, 4.506], [-8.027, -2.317, 4.506], [0.0, 4.634, 4.506], [-4.013, 4.634, 4.506], [-6.02, 1.158, 4.506], [0.0, 2.317, 5.325], [-6.02, -1.158, 5.325], [-8.027, 2.317, 5.325], [-2.007, 5.793, 5.325], [-4.013, 2.317, 5.325], [-1.977, 5.812, 7.762], [-0.009, 2.354, 7.776], [-8.046, 2.278, 7.79], [-3.994, 2.327, 7.796], [-6.055, -1.182, 7.815], [-10.021, -3.44, 8.598], [-3.968, -0.0, 8.627], [-1.982, 3.544, 8.661], [-6.037, 3.329, 8.715], [-8.133, 0.024, 8.772], [-6.382, -1.236, 10.948], [-0.297, 6.792, 11.027], [-3.95, 0.621, 11.051], [-1.66, 3.95, 11.121], [-5.706, 2.427, 11.148], [-9.182, -0.188, 11.484], [-1.864, 1.558, 11.884], [-8.426, 3.968, 12.529], [-3.746, 5.474, 12.548], [-7.526, 1.36, 12.64], [-0.617, 5.334, 13.643], [-5.717, 3.538, 14.03], [-3.286, 1.128, 14.081], [-5.698, 0.119, 14.069], [-8.4, -0.679, 14.093], [-0.816, 2.029, 14.175], [-3.529, 5.677, 15.063], [-8.826, -3.011, 15.104], [-7.733, 1.41, 15.54], [-2.693, 3.195, 15.565], [-1.622, 0.487, 16.026], [-6.754, -1.118, 16.058], [-4.623, 0.922, 17.063], [-7.183, 3.518, 17.079], [-9.724, -0.795, 17.116], [-9.664, 2.606, 17.106], [-4.662, 4.418, 17.087], [-2.152, 5.245, 17.152], [-7.586, 1.196, 18.175], [-2.622, 2.944, 18.193], [-6.622, -1.313, 18.639], [-1.616, 0.436, 18.648], [-5.635, 3.106, 19.146], [-0.614, 4.853, 19.179], [-3.58, 1.664, 20.222], [-8.585, -0.081, 20.214], [-3.57, 5.134, 20.224], [-8.596, 3.407, 20.21], [-6.068, 0.789, 20.218], [-1.075, 2.533, 20.216], [-6.5, -1.559, 21.226], [-1.53, 0.232, 21.281], [-5.535, 2.887, 21.803], [-0.531, 4.648, 21.761], [-4.507, 0.369, 22.259], [-9.609, -1.317, 22.261]]}, "structure_relaxed_in_r2scan": {"lattice_angstrom": [[0.0, 6.951, 0.0], [-10.033, -3.476, 0.0], [-3.342, -3.423, 40.912]], "species": ["Zn", "Zn", "La", "Zn", "Zn", "La", "Zn", "Zn", "Zn", "Zn", "Zn", "Zn", "Zn", "La", "Zn", "Zn", "Zn", "La", "Ge", "Ge", "Ge", "Ge", "Ge", "La", "Ge", "Ge", "Ge", "Ge", "La", "Ge", "Ge", "Ge", "Ge", "Ge", "Ge", "Ge", "Ge", "Ge", "Ge", "Ge", "Ge", "Ge", "Ge", "Ge", "Ge", "Ge", "Ge", "Ge", "Ge", "Ge", "Ge", "Ge", "Ge", "Ge", "Ge", "Ge", "Ge", "Ge", "Ge", "Ge", "Ge", "Ge", "Ge", "Ge", "Ge", "Ge", "Ge", "Ge", "Ge", "Ge", "Ge", "Ge", "Ge", "Ge", "Ge", "Ge", "Ge", "Ge", "Ge", "Ge", "Ge", "Ge", "Ge", "Ge", "Ge", "Ge", "Ge", "Ge", "Ge", "La", "Ge", "Ge", "Ge", "Ge", "Ge", "Ge", "Ge", "Ge", "Ge", "La", "La", "Zn", "Zn", "Zn", "Zn", "Zn", "Zn", "Zn", "Zn", "Zn", "Zn", "La", "Zn", "La", "Zn", "Zn", "Zn", "Zn", "Zn", "Zn", "Zn", "Zn", "Zn", "Zn", "Zn", "La", "La", "Zn", "Zn", "Zn", "Zn", "Zn", "Zn", "Zn", "Zn"], "cartesian_positions_angstrom": [[-4.23, 0.827, -17.56], [-9.254, -1.014, -17.506], [-4.148, 4.161, -17.555], [-6.768, -0.07, -17.527], [-1.72, 1.644, -17.48], [-9.312, 2.505, -17.471], [-7.136, -2.362, -16.508], [-2.304, -0.577, -16.389], [-6.223, 2.079, -15.991], [-1.202, 3.706, -15.931], [-5.086, -0.498, -15.663], [-0.266, 1.171, -15.384], [-8.188, 3.307, -14.51], [-8.252, -0.04, -14.459], [-0.592, 5.683, -14.455], [-3.168, 4.784, -14.462], [-5.784, 4.234, -14.418], [-3.063, 1.506, -14.0], [-5.534, -0.202, -13.287], [-0.144, 1.867, -12.674], [-8.512, 2.228, -12.254], [-4.445, 3.618, -12.399], [-1.912, 5.673, -12.174], [-7.168, -2.218, -11.335], [-4.182, -1.062, -11.267], [-1.635, 3.444, -11.185], [-9.106, 0.161, -11.104], [-0.188, 0.028, -11.062], [-5.855, 1.366, -10.891], [-2.019, 3.482, -8.683], [-3.972, -0.021, -8.706], [-8.045, 0.018, -8.673], [-6.0, 3.522, -8.685], [-10.044, 3.519, -8.594], [-2.026, 1.185, -7.787], [-10.056, 1.162, -7.805], [-4.02, 4.641, -7.787], [-7.996, -2.317, -7.784], [-5.989, 1.179, -7.762], [-8.027, -2.317, -5.325], [-4.013, 4.634, -5.325], [-6.02, 1.158, -5.325], [0.0, 4.634, -5.325], [-2.007, 1.158, -5.325], [-6.02, -1.158, -4.506], [-2.007, 5.793, -4.506], [-4.013, 2.317, -4.506], [-8.027, 2.317, -4.506], [0.0, 2.317, -4.506], [-6.02, -1.158, -2.048], [-2.007, 5.793, -2.048], [-4.013, 2.317, -2.048], [-8.027, 2.317, -2.048], [0.0, 2.317, -2.048], [-4.013, 0.0, -1.229], [0.0, 6.951, -1.229], [-2.007, 3.476, -1.229], [-6.02, 3.476, -1.229], [-8.027, 0.0, -1.229], [-4.013, 0.0, 1.229], [0.0, 6.951, 1.229], [-2.007, 3.476, 1.229], [-6.02, 3.476, 1.229], [-8.027, 0.0, 1.229], [-2.007, 1.158, 2.048], [-8.027, -2.317, 2.048], [0.0, 4.634, 2.048], [-4.013, 4.634, 2.048], [-6.02, 1.158, 2.048], [-2.007, 1.158, 4.506], [-8.027, -2.317, 4.506], [0.0, 4.634, 4.506], [-4.013, 4.634, 4.506], [-6.02, 1.158, 4.506], [0.0, 2.317, 5.325], [-6.02, -1.158, 5.325], [-8.027, 2.317, 5.325], [-2.007, 5.793, 5.325], [-4.013, 2.317, 5.325], [-1.988, 5.767, 7.763], [-0.026, 2.299, 7.752], [-8.049, 2.274, 7.78], [-3.992, 2.308, 7.796], [-6.048, -1.204, 7.816], [-10.031, -3.484, 8.589], [-3.964, -0.018, 8.624], [-1.967, 3.485, 8.651], [-6.036, 3.298, 8.711], [-8.132, -0.02, 8.675], [-6.272, -1.26, 10.942], [-0.245, 6.692, 11.0], [-3.908, 0.648, 11.055], [-1.5, 3.846, 11.082], [-5.706, 2.442, 11.15], [-9.06, -0.25, 11.196], [-1.777, 1.483, 11.877], [-8.396, 4.028, 12.453], [-3.776, 5.566, 12.627], [-7.504, 1.278, 12.572], [-0.613, 5.332, 13.606], [-5.722, 3.529, 14.031], [-3.268, 1.1, 14.088], [-5.696, 0.098, 14.043], [-8.326, -0.707, 14.099], [-0.767, 1.978, 14.164], [-3.498, 5.66, 15.107], [-8.78, -3.043, 15.09], [-7.696, 1.369, 15.595], [-2.707, 3.147, 15.577], [-1.592, 0.452, 16.026], [-6.71, -1.138, 16.061], [-4.609, 0.928, 17.087], [-7.158, 3.513, 17.109], [-9.724, -0.801, 17.105], [-9.643, 2.592, 17.095], [-4.664, 4.404, 17.103], [-2.127, 5.24, 17.173], [-7.595, 1.218, 18.234], [-2.63, 2.973, 18.238], [-6.621, -1.294, 18.658], [-1.641, 0.445, 18.682], [-5.622, 3.119, 19.175], [-0.599, 4.856, 19.18], [-3.601, 1.718, 20.27], [-8.613, -0.023, 20.256], [-3.58, 5.188, 20.26], [-8.612, 3.468, 20.223], [-6.083, 0.828, 20.249], [-1.097, 2.595, 20.257], [-6.536, -1.456, 21.302], [-1.569, 0.344, 21.358], [-5.57, 2.982, 21.832], [-0.58, 4.725, 21.805], [-4.548, 0.446, 22.287], [-9.644, -1.24, 22.272]]}}, {"contact_face": "(10-10)", "contact_strains_percent": [5.7, 1.3], "area_angstrom2": 97.6, "formula": "Ge114La16Zn64", "electron_barrier_eV": 0.47, "hole_barrier_eV": 0.19, "interface_energy_J_per_m2": 0.34, "k_mesh": [4, 2, 1], "largest_force_eV_per_angstrom": 0.046, "relaxation_settled": true, "thickest_mixed_layer_angstrom": 0.0, "contact_atoms": 80, "contact_atoms_over_3.6_angstrom_from_the_semiconductors": 62, "structure_from_the_learned_potential": {"lattice_angstrom": [[0.0, 6.951, 0.0], [-14.047, -3.476, 0.0], [1.383, 2.446, 42.499]], "species": ["Zn", "Zn", "Zn", "Zn", "Zn", "Zn", "Zn", "Zn", "Zn", "Zn", "Zn", "Zn", "Zn", "Zn", "Zn", "Zn", "Zn", "Zn", "Zn", "Zn", "La", "La", "La", "La", "Ge", "Ge", "Ge", "Ge", "Ge", "Ge", "Ge", "Ge", "Ge", "Ge", "Ge", "Ge", "Ge", "Ge", "Ge", "Ge", "Ge", "Ge", "Ge", "Ge", "Ge", "Ge", "Ge", "Ge", "Ge", "Ge", "Ge", "Ge", "Ge", "Ge", "Ge", "Ge", "Ge", "Ge", "Ge", "Ge", "Ge", "Ge", "Ge", "Ge", "Ge", "Ge", "Ge", "Ge", "Ge", "Ge", "Ge", "Ge", "Ge", "Ge", "Ge", "Ge", "Ge", "Ge", "Ge", "Ge", "Ge", "Ge", "Ge", "Ge", "Ge", "Ge", "Ge", "Ge", "Ge", "Ge", "Ge", "Ge", "Ge", "Ge", "Ge", "Ge", "Ge", "Ge", "Ge", "Ge", "Ge", "Ge", "Ge", "Ge", "Ge", "Ge", "Ge", "Ge", "Ge", "Ge", "Ge", "Ge", "Ge", "Ge", "Ge", "Ge", "Ge", "Ge", "Ge", "Ge", "Ge", "Ge", "Ge", "Ge", "Ge", "Ge", "Ge", "Ge", "Ge", "Ge", "Ge", "Ge", "Ge", "Ge", "Ge", "Ge", "Ge", "Ge", "La", "La", "La", "Zn", "La", "Zn", "Zn", "Zn", "Zn", "Zn", "Zn", "Zn", "Zn", "Zn", "Zn", "Zn", "Zn", "Zn", "Zn", "Zn", "Zn", "Zn", "Zn", "Zn", "La", "La", "La", "La", "Zn", "Zn", "Zn", "Zn", "Zn", "Zn", "Zn", "Zn", "Zn", "Zn", "Zn", "Zn", "Zn", "Zn", "Zn", "Zn", "Zn", "Zn", "Zn", "Zn", "La", "La", "La", "La", "Zn", "Zn", "Zn", "Zn"], "cartesian_positions_angstrom": [[-10.333, 3.712, -17.545], [-3.32, 2.04, -17.512], [-6.8, -0.593, -17.473], [-13.845, 1.192, -17.456], [-9.479, -0.847, -16.766], [-0.67, 2.278, -16.745], [-11.271, 1.35, -16.708], [-2.393, 4.386, -16.686], [-7.763, 4.009, -16.691], [-12.897, 3.545, -16.656], [-4.16, -0.323, -16.604], [-5.919, 1.768, -16.589], [-5.143, 4.259, -16.092], [-8.687, 1.61, -16.017], [-1.381, -0.194, -15.97], [-12.108, -0.994, -15.915], [-13.826, -2.209, -14.52], [-10.378, 0.201, -14.522], [-2.991, 5.483, -14.458], [-7.044, 2.919, -14.45], [-3.045, 1.959, -14.425], [-10.304, 3.692, -14.392], [-7.163, -0.419, -14.337], [-13.853, 1.159, -14.225], [-5.026, 4.262, -13.631], [-9.984, -1.032, -12.201], [-0.055, 2.239, -12.145], [-11.989, 2.366, -12.126], [-2.037, 5.828, -12.087], [-7.912, 2.37, -12.1], [-4.179, 2.473, -11.721], [-5.894, -1.278, -11.656], [-12.054, 0.023, -11.253], [-9.981, 3.521, -11.193], [-14.024, 3.444, -11.165], [-8.022, 0.047, -11.153], [-2.004, 3.516, -11.132], [-3.945, 0.051, -11.026], [-6.153, 3.44, -10.719], [-12.056, -0.005, -8.736], [-10.04, 3.485, -8.695], [-14.041, 3.46, -8.675], [-8.024, 0.009, -8.662], [-1.965, 3.475, -8.65], [-3.959, 0.012, -8.575], [-6.046, 3.46, -8.358], [-10.055, 1.156, -7.838], [-12.048, -2.31, -7.832], [-14.021, 1.16, -7.803], [-1.959, 1.171, -7.782], [-3.968, 4.63, -7.773], [-8.078, 4.657, -7.766], [-6.009, 1.106, -7.752], [-8.027, 4.634, -5.325], [-4.013, 4.634, -5.325], [-6.02, 1.158, -5.325], [0.0, 4.634, -5.325], [-2.007, 1.158, -5.325], [-10.033, 1.158, -5.325], [-12.04, -2.317, -5.325], [-6.02, -1.158, -4.506], [-2.007, 5.793, -4.506], [-4.013, 2.317, -4.506], [-12.04, 2.317, -4.506], [0.0, 2.317, -4.506], [-8.027, 2.317, -4.506], [-10.033, -1.158, -4.506], [-6.02, -1.158, -2.048], [-2.007, 5.793, -2.048], [-4.013, 2.317, -2.048], [-12.04, 2.317, -2.048], [0.0, 2.317, -2.048], [-8.027, 2.317, -2.048], [-10.033, -1.158, -2.048], [-4.013, 0.0, -1.229], [0.0, 6.951, -1.229], [-2.007, 3.476, -1.229], [-10.033, 3.476, -1.229], [-12.04, 0.0, -1.229], [-6.02, 3.476, -1.229], [-8.027, 0.0, -1.229], [-4.013, 0.0, 1.229], [0.0, 6.951, 1.229], [-2.007, 3.476, 1.229], [-10.033, 3.476, 1.229], [-12.04, 0.0, 1.229], [-6.02, 3.476, 1.229], [-8.027, 0.0, 1.229], [-2.007, 1.158, 2.048], [-12.04, -2.317, 2.048], [0.0, 4.634, 2.048], [-8.027, 4.634, 2.048], [-10.033, 1.158, 2.048], [-4.013, 4.634, 2.048], [-6.02, 1.158, 2.048], [-2.007, 1.158, 4.506], [-12.04, -2.317, 4.506], [0.0, 4.634, 4.506], [-8.027, 4.634, 4.506], [-10.033, 1.158, 4.506], [-4.013, 4.634, 4.506], [-6.02, 1.158, 4.506], [0.0, 2.317, 5.325], [-10.033, -1.158, 5.325], [-12.04, 2.317, 5.325], [-6.02, -1.158, 5.325], [-8.027, 2.317, 5.325], [-2.007, 5.793, 5.325], [-4.013, 2.317, 5.325], [-8.036, 2.368, 7.751], [-5.967, -1.181, 7.765], [-10.08, -1.153, 7.771], [-12.091, 2.305, 7.781], [-0.025, 2.314, 7.802], [-1.996, 5.784, 7.832], [-3.991, 2.317, 7.836], [-8.0, 0.014, 8.357], [-10.088, 3.463, 8.565], [-12.082, 0.0, 8.648], [-6.021, 3.466, 8.658], [-0.006, 0.017, 8.679], [-4.004, -0.011, 8.694], [-1.991, 3.48, 8.732], [-7.888, 0.038, 10.72], [-10.1, 3.418, 11.012], [-12.04, -0.039, 11.129], [-6.025, 3.425, 11.148], [-0.019, 0.036, 11.172], [-4.066, -0.05, 11.192], [-1.988, 3.453, 11.249], [-8.155, 4.748, 11.644], [-9.868, 1.003, 11.712], [-11.997, -2.354, 12.082], [-6.128, 1.103, 12.096], [-2.065, 1.113, 12.121], [-13.988, 1.235, 12.139], [-4.061, 4.498, 12.201], [-9.003, -0.813, 13.621], [-0.171, 2.293, 14.207], [-6.85, 3.866, 14.317], [-3.72, -0.238, 14.39], [-6.993, 0.533, 14.444], [-10.973, 1.485, 14.438], [-11.034, -2.031, 14.456], [-3.64, 3.238, 14.517], [-0.191, 5.652, 14.516], [-1.91, 4.439, 15.906], [-12.64, 3.645, 15.964], [-5.34, 1.842, 16.01], [-8.854, -0.837, 16.081], [-8.111, 1.671, 16.581], [-9.874, 3.763, 16.601], [-1.128, -0.096, 16.643], [-6.254, -0.565, 16.678], [-11.626, -0.94, 16.687], [-2.754, 2.094, 16.703], [-13.355, 1.167, 16.737], [-4.543, 4.294, 16.757], [-0.175, 2.254, 17.447], [-7.219, 4.036, 17.463], [-10.703, 1.406, 17.519], [-3.684, -0.267, 17.542], [-5.463, 1.885, 19.023], [-1.918, 4.468, 18.999], [-8.961, -0.75, 19.022], [-12.464, 3.586, 19.009], [-1.905, 0.994, 18.985], [-12.479, 0.098, 18.977], [-5.46, 5.345, 18.99], [-8.946, 2.716, 18.942], [-3.677, -0.294, 20.408], [-0.172, 2.286, 20.431], [-7.22, 4.035, 20.42], [-10.705, 1.424, 20.423], [-4.558, 4.255, 21.246], [-1.05, -0.1, 21.249], [-8.082, 1.632, 21.242], [-11.591, -0.964, 21.241], [-2.804, 2.088, 21.258], [-13.342, 1.208, 21.25], [-6.319, -0.53, 21.248], [-9.834, 3.803, 21.237], [-5.415, 1.858, 22.072], [-1.93, 4.468, 22.071], [-8.957, -0.765, 22.082], [-12.464, 3.606, 22.067], [-7.173, 4.009, 23.466], [-3.676, -0.308, 23.464], [-10.715, 1.425, 23.49], [-0.175, 2.31, 23.486], [-3.69, 3.172, 23.552], [-0.169, 5.794, 23.518], [-7.183, 0.545, 23.503], [-10.732, -2.055, 23.509]]}, "structure_relaxed_in_r2scan": {"lattice_angstrom": [[0.0, 6.951, 0.0], [-14.047, -3.476, 0.0], [1.395, 2.464, 42.592]], "species": ["Zn", "Zn", "Zn", "Zn", "Zn", "Zn", "Zn", "Zn", "Zn", "Zn", "Zn", "Zn", "Zn", "Zn", "Zn", "Zn", "Zn", "Zn", "Zn", "Zn", "La", "La", "La", "La", "Ge", "Ge", "Ge", "Ge", "Ge", "Ge", "Ge", "Ge", "Ge", "Ge", "Ge", "Ge", "Ge", "Ge", "Ge", "Ge", "Ge", "Ge", "Ge", "Ge", "Ge", "Ge", "Ge", "Ge", "Ge", "Ge", "Ge", "Ge", "Ge", "Ge", "Ge", "Ge", "Ge", "Ge", "Ge", "Ge", "Ge", "Ge", "Ge", "Ge", "Ge", "Ge", "Ge", "Ge", "Ge", "Ge", "Ge", "Ge", "Ge", "Ge", "Ge", "Ge", "Ge", "Ge", "Ge", "Ge", "Ge", "Ge", "Ge", "Ge", "Ge", "Ge", "Ge", "Ge", "Ge", "Ge", "Ge", "Ge", "Ge", "Ge", "Ge", "Ge", "Ge", "Ge", "Ge", "Ge", "Ge", "Ge", "Ge", "Ge", "Ge", "Ge", "Ge", "Ge", "Ge", "Ge", "Ge", "Ge", "Ge", "Ge", "Ge", "Ge", "Ge", "Ge", "Ge", "Ge", "Ge", "Ge", "Ge", "Ge", "Ge", "Ge", "Ge", "Ge", "Ge", "Ge", "Ge", "Ge", "Ge", "Ge", "Ge", "Ge", "Ge", "Ge", "La", "La", "La", "Zn", "La", "Zn", "Zn", "Zn", "Zn", "Zn", "Zn", "Zn", "Zn", "Zn", "Zn", "Zn", "Zn", "Zn", "Zn", "Zn", "Zn", "Zn", "Zn", "Zn", "La", "La", "La", "La", "Zn", "Zn", "Zn", "Zn", "Zn", "Zn", "Zn", "Zn", "Zn", "Zn", "Zn", "Zn", "Zn", "Zn", "Zn", "Zn", "Zn", "Zn", "Zn", "Zn", "La", "La", "La", "La", "Zn", "Zn", "Zn", "Zn"], "cartesian_positions_angstrom": [[-10.327, 3.697, -17.574], [-3.317, 2.011, -17.551], [-6.815, -0.581, -17.494], [-13.864, 1.178, -17.499], [-9.47, -0.846, -16.768], [-0.706, 2.273, -16.757], [-11.295, 1.357, -16.719], [-2.388, 4.387, -16.689], [-7.805, 4.011, -16.693], [-12.886, 3.519, -16.666], [-4.186, -0.325, -16.602], [-5.931, 1.77, -16.596], [-5.198, 4.284, -16.104], [-8.698, 1.616, -16.035], [-1.406, -0.181, -15.995], [-12.114, -0.999, -15.956], [-13.818, -2.225, -14.528], [-10.385, 0.201, -14.532], [-2.991, 5.504, -14.449], [-7.003, 2.939, -14.46], [-3.118, 1.994, -14.452], [-10.344, 3.711, -14.406], [-7.172, -0.416, -14.338], [-13.815, 1.169, -14.238], [-5.013, 4.335, -13.6], [-9.987, -1.026, -12.163], [-0.04, 2.246, -12.129], [-11.99, 2.369, -12.073], [-2.028, 5.813, -12.067], [-7.904, 2.396, -12.11], [-4.168, 2.465, -11.709], [-5.885, -1.269, -11.619], [-12.044, 0.022, -11.202], [-9.972, 3.521, -11.16], [-14.025, 3.452, -11.138], [-8.014, 0.058, -11.134], [-1.991, 3.504, -11.095], [-3.932, 0.044, -11.013], [-6.143, 3.434, -10.72], [-12.054, -0.006, -8.696], [-10.035, 3.486, -8.667], [-14.046, 3.47, -8.652], [-8.011, 0.006, -8.642], [-1.978, 3.468, -8.618], [-3.967, 0.016, -8.557], [-6.043, 3.463, -8.355], [-10.045, 1.153, -7.838], [-12.046, -2.317, -7.824], [-14.03, 1.16, -7.801], [-1.967, 1.161, -7.773], [-3.977, 4.632, -7.769], [-8.07, 4.65, -7.763], [-6.007, 1.11, -7.75], [-8.027, 4.634, -5.325], [-4.013, 4.634, -5.325], [-6.02, 1.158, -5.325], [0.0, 4.634, -5.325], [-2.007, 1.158, -5.325], [-10.033, 1.158, -5.325], [-12.04, -2.317, -5.325], [-6.02, -1.158, -4.506], [-2.007, 5.793, -4.506], [-4.013, 2.317, -4.506], [-12.04, 2.317, -4.506], [0.0, 2.317, -4.506], [-8.027, 2.317, -4.506], [-10.033, -1.158, -4.506], [-6.02, -1.158, -2.048], [-2.007, 5.793, -2.048], [-4.013, 2.317, -2.048], [-12.04, 2.317, -2.048], [0.0, 2.317, -2.048], [-8.027, 2.317, -2.048], [-10.033, -1.158, -2.048], [-4.013, 0.0, -1.229], [0.0, 6.951, -1.229], [-2.007, 3.476, -1.229], [-10.033, 3.476, -1.229], [-12.04, 0.0, -1.229], [-6.02, 3.476, -1.229], [-8.027, 0.0, -1.229], [-4.013, 0.0, 1.229], [0.0, 6.951, 1.229], [-2.007, 3.476, 1.229], [-10.033, 3.476, 1.229], [-12.04, 0.0, 1.229], [-6.02, 3.476, 1.229], [-8.027, 0.0, 1.229], [-2.007, 1.158, 2.048], [-12.04, -2.317, 2.048], [0.0, 4.634, 2.048], [-8.027, 4.634, 2.048], [-10.033, 1.158, 2.048], [-4.013, 4.634, 2.048], [-6.02, 1.158, 2.048], [-2.007, 1.158, 4.506], [-12.04, -2.317, 4.506], [0.0, 4.634, 4.506], [-8.027, 4.634, 4.506], [-10.033, 1.158, 4.506], [-4.013, 4.634, 4.506], [-6.02, 1.158, 4.506], [0.0, 2.317, 5.325], [-10.033, -1.158, 5.325], [-12.04, 2.317, 5.325], [-6.02, -1.158, 5.325], [-8.027, 2.317, 5.325], [-2.007, 5.793, 5.325], [-4.013, 2.317, 5.325], [-8.04, 2.362, 7.747], [-5.976, -1.177, 7.76], [-10.069, -1.158, 7.765], [-12.079, 2.312, 7.771], [-0.015, 2.314, 7.798], [-1.999, 5.79, 7.82], [-4.001, 2.32, 7.834], [-8.003, 0.01, 8.35], [-10.079, 3.458, 8.55], [-12.067, 0.005, 8.613], [-6.034, 3.465, 8.633], [0.0, 0.005, 8.647], [-4.01, -0.014, 8.661], [-1.992, 3.479, 8.689], [-7.901, 0.037, 10.713], [-10.111, 3.424, 11.001], [-12.051, -0.033, 11.087], [-6.029, 3.409, 11.121], [-0.019, 0.018, 11.131], [-4.071, -0.053, 11.15], [-2.0, 3.449, 11.191], [-8.156, 4.735, 11.602], [-9.875, 1.007, 11.7], [-12.012, -2.345, 12.054], [-6.138, 1.072, 12.1], [-2.056, 1.104, 12.062], [-14.004, 1.221, 12.114], [-4.058, 4.492, 12.15], [-9.019, -0.891, 13.586], [-0.211, 2.284, 14.215], [-6.855, 3.86, 14.314], [-3.685, -0.26, 14.388], [-7.033, 0.513, 14.444], [-10.897, 1.45, 14.448], [-11.04, -2.056, 14.432], [-3.643, 3.246, 14.509], [-0.209, 5.673, 14.509], [-1.914, 4.445, 15.93], [-12.625, 3.628, 15.969], [-5.329, 1.831, 16.01], [-8.811, -0.852, 16.081], [-8.099, 1.674, 16.574], [-9.845, 3.772, 16.588], [-1.142, -0.072, 16.638], [-6.217, -0.567, 16.668], [-11.634, -0.946, 16.672], [-2.732, 2.09, 16.697], [-13.321, 1.17, 16.731], [-4.554, 4.289, 16.745], [-0.162, 2.264, 17.472], [-7.21, 4.025, 17.467], [-10.711, 1.43, 17.535], [-3.698, -0.255, 17.548], [-5.438, 1.909, 19.062], [-1.941, 4.474, 19.04], [-8.944, -0.745, 19.046], [-12.482, 3.592, 19.057], [-1.908, 0.987, 19.027], [-12.46, 0.095, 18.988], [-5.447, 5.348, 19.0], [-8.929, 2.708, 18.968], [-3.693, -0.288, 20.432], [-0.178, 2.306, 20.431], [-7.221, 4.041, 20.431], [-10.702, 1.429, 20.422], [-4.574, 4.277, 21.297], [-1.039, -0.097, 21.279], [-8.06, 1.624, 21.257], [-11.596, -0.952, 21.277], [-2.807, 2.088, 21.303], [-13.34, 1.214, 21.276], [-6.317, -0.524, 21.275], [-9.827, 3.814, 21.249], [-5.412, 1.861, 22.123], [-1.933, 4.473, 22.133], [-8.94, -0.761, 22.122], [-12.456, 3.596, 22.124], [-7.197, 3.994, 23.494], [-3.689, -0.304, 23.513], [-10.692, 1.428, 23.52], [-0.152, 2.312, 23.5], [-3.702, 3.194, 23.59], [-0.176, 5.808, 23.57], [-7.186, 0.555, 23.558], [-10.724, -2.036, 23.528]]}}], "notes_on_the_results": {"notes": ["in 2 of its 4 cells the two crystals have mixed, so the interface isn't abrupt: the barrier there is that of the mixed layer found, and not of the contact's own crystal and face, and the interface energy includes the heat of that reaction, as far as this thin cell and short search let it go", "the search could add or remove atoms at the chemical potentials given, as if from a reservoir, and the interface energy includes what that gained; had the two crystals been their only source, with pure elements left over, the same cells would give 0.73 J/m², or less if those elements reacted in turn"]}, "run_times": ["structure search with the learned potential PET-MAD, 5 runs (134 to 226 atoms): 427 to 903 s each on 16 vCPUs (AMD EPYC, Intel Xeon).", "r²SCAN relaxation in our DFT code, 3 runs (192 to 226 atoms): 299 to 326 s each on 60 vCPUs (AMD EPYC, Intel Xeon).", "r²SCAN single point in our DFT code (226 atoms): 699 s on 60 vCPUs (AMD EPYC).", "r²SCAN single point in our DFT code, 3 runs (135 to 194 atoms): 109 to 407 s each on 60 vCPUs (AMD EPYC).", "r²SCAN relaxation in our DFT code (135 atoms): 344 s on 16 vCPUs (Intel Xeon)."]}